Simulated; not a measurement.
{"formula": "ZrO2", "space_group": "P4_2/nmc", "property": "relaxed structure and ground state", "method": {"name": "revPBE+D3", "program": "dft", "in_general": "The crystal is relaxed with density functional theory in a plane-wave PAW code, using revPBE+D3, with spin. That is revPBE, a GGA functional, with the D3(BJ) correction for dispersion forces. DFT starts from a learned potential's guess (PET-MAD or PET-OMat) where that lies near the starting structure, and from the starting structure too where the guess goes far. A few collinear magnetic orders are tried wherever a moment survives, and the relaxation keeps the starting symmetry unless such an order lowers it. All this is at 0 K, for perfectly ordered crystals, without zero-point energy, spin–orbit coupling or a Hubbard U."}, "structure": {"origin_choice": 2, "cell": {"a": 3.599, "c": 5.222}, "sites": [["Zr", "2a", 0.75, 0.25, 0.75], ["O", "4d", 0.25, 0.25, 0.0525]], "relaxed_in": "revPBE+D3", "starting_structure": "a calculated one from the Materials Project", "before_relaxation": {"space_group": "P4_2/nmc", "origin_choice": 2, "cell": {"a": 3.6, "c": 5.225}, "sites": [["Zr", "2a", 0.75, 0.25, 0.75], ["O", "4d", 0.25, 0.25, 0.0518]]}}, "values": {"volume_Å3_per_atom": 11.28, "density_g_per_cm3": 6.05, "formation_energy_eV_per_atom": -3.357, "band_gap_eV": 4.09, "least_direct_gap_eV": 4.19, "magnetic_order": "none"}, "notes_on_the_results": {"notes": ["Relaxed ZrO₂: space group P4_2/nmc, 6 atoms in the primitive cell, 11.28 Å³ per atom, 6.05 g/cm³", "Neighbours: Zr has 8 O (4 at 2.07 and 4 at 2.39 Å) [distorted ZrO₈ cube]. O has 4 Zr (2 at 2.07 and 2 at 2.39 Å, the nearest two 120° apart). The shortest Zr–Zr distance is 3.60 Å.", "Formation energy: −3.357 eV per atom, from hcp Zr (space group P6_3/mmc) and O₂ molecules.", "Magnetism: no moments survive from a start with parallel spins.", "Band gap (revPBE+D3): 4.09 eV, indirect, from a point near k = (0.22, 0.22, 0) to Γ. The least direct gap is 4.19 eV, at Γ. Here k is in the reciprocal axes of the conventional cell."]}, "run_times": {"this_calculation": ["revPBE+D3 single point, 2 runs (6 atoms): 2 s (150 k-points, spin-polarised) and 2 s (576 k-points) on 4 vCPUs (AMD EPYC).", "revPBE+D3 relaxation (6 atoms, 150 k-points, 6 steps): 3 s on 4 vCPUs (AMD EPYC).", "revPBE+D3 single point with band energies, 2 runs (6 atoms, 150 k-points): 1 s (bands at 19 k-points) and 3 s (bands at 97 k-points) on 4 vCPUs (AMD EPYC).", "s-dftd3, D3 dispersion energies at several volumes (6 atoms): 1 s on 4 vCPUs (AMD EPYC).", "Together these used 48 vCPU-seconds."]}}